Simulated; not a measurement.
{"formula": "CaCu2Al2", "space_group": "I4/mmm", "property": "plasma frequency and Fermi velocity", "method": {"name": "r²SCAN", "program": "The DFT code and BoltzTraP2 26.3.1", "known_error": "In our tests on 28 metals, its plasma frequencies missed the measured ones by 13% in the median and were mostly too high, most of all in the magnets Fe and FeSn, at 1.7 and 2.6 times the measured."}, "notes": ["BoltzTraP2 interpolated the bands from 210 irreducible k-points. The sums over the Fermi surface are at 300 K, without spin–orbit coupling. The plasma frequency is Drude's, unscreened. All electrons are taken to have one mean free path λ, which isn't calculated. Correlations that make electrons heavier are left out."], "values": {"plasma_frequency_eV": 6.44, "rms_fermi_velocity_1e5_m_per_s": 7.91, "resistivity_times_mean_free_path_1e-16_ohm_m2": 9.97, "lowest_plasma_frequency_eV": 6.33, "highest_plasma_frequency_eV": 6.65, "resistivity_times_mean_free_path_along_best_axis_1e-16_ohm_m2": 9.78, "resistivity_times_mean_free_path_along_worst_axis_1e-16_ohm_m2": 10.1}, "structure": {"cell": {"a": 4.316, "c": 9.797}, "sites": [["Ca", "2a", 0, 0, 0], ["Cu", "4d", 0, 0.5, 0.25], ["Al", "4e", 0, 0, 0.3641]], "relaxed_in": "r²SCAN", "starting_structure": "a calculated one from the Alexandria database"}, "ground_state": {"method": "r²SCAN", "program": "dft", "energy_above_hull_meV_per_atom": 109, "magnetic_order": "none"}, "notes_on_the_results": {"notes": ["The plasma frequency is 6.33 eV in the ab plane and 6.65 along c, with a root mean square of 6.44. On their own k-mesh, these sums have 0.46 states per eV and atom at the Fermi level.", "The resistivity times λ is 10.1 × 10⁻¹⁶ Ω m² in the ab plane and 9.78 along c, with a harmonic mean of 9.97.", "The remaining notes are on the crystal's structure and ground state.", "Another structure of this formula, one from Alexandria in space group I4/mmm too but with its atoms arranged differently, lies 64 meV per atom below the crystal."]}, "run_times": {"this_property": ["r²SCAN single point with band energies, 3 runs (5 atoms, 512 k-points): from 7 s (bands at 320 k-points) to 16 s (bands at 89 k-points) on 4 vCPUs, summing to 33 s.", "BoltzTraP2, band interpolation and Boltzmann transport, 2 runs (5 atoms, 4 bands): 7 s (89 irreducible k-points) and 9 s (210 irreducible k-points) on 4 vCPUs (AMD EPYC).", "Together these used 3.3 vCPU-minutes."]}}